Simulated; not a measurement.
{"material": "amorphous Sc₂O₃", "defect": "F in place of O", "method": "These results are calculated by density functional theory, in the hybrid HSE06 unless a key names another functional. The film is modelled by 6 periodic cells, with no surface, which were chosen from 11 for a low energy and a wide gap. First the learned potential PET-MAD-S 1.6 quenched them from the melt at about 300 K/ps, with springs to keep hot anions from pairing. r²SCAN then aged each by keeping whichever of over 100 local disturbances lowered it, and r²SCAN+rVV10 relaxed it to zero stress. Plain r²SCAN then relaxed its atoms once more. Each site is a random O atom of a cell. The film only relaxes about the defect, and isn't melted or annealed with it, so an impurity that was there during growth may be bonded otherwise. Our plane-wave PAW DFT code relaxed each charge at fixed volume and spin, first in r²SCAN (500 eV) from distorted starts and from the neighbouring charges' structures, and then in HSE06 (450 eV) from the best of those, at Γ. Spin–orbit coupling and zero-point motion are left out. Charged cells have Kumagai and Oba's correction, and vertical levels that of Gake et al., both in our own code, with the film's dielectric constants from perturbation theory in r²SCAN, at Γ in one to three of its cells.", "known_error": "In our tests, mostly on vacancies, H and main-group guests in oxides and nitrides, a site's thermodynamic level in HSE06 moved by 0.05 eV in VASP at the same structures (root mean square), by 0.2 in a cell four times as large, and by 0.2 with 60% more starts, which moved a mean of six sites by 0.1. Most hardly moved, and a few by 1 eV or more. Those starts moved HSE06's vertical levels by 0.4 eV, and formation energies in both HSE06 and r²SCAN by 0.2, apart from two sites in Si₃N₄. Where we compared them, HSE06's gaps of such cells lay from about 1.5 eV under measured ones (SiO₂ and AlN) to about 1 over (Nb₂O₅), so whether a level near an edge is in a real film's gap isn't settled.", "check_against_measurements": "In HSE06, eleven vertical levels in amorphous oxides were 0.9 eV from measured absorption, photoemission and detrapping energies (root mean square), which misses our bar of 0.6, though an absorption also has the attraction that these leave out. The error in a change was 1.2 eV, against 2.1 for predicting none. HSE06's thermodynamic levels in two silicate glasses failed against redox potentials in melts: under 80% of pairs were in order, and changes were worse than predicting none. A melt compensates each charge and these cells don't, and the errors follow the defect's charge, by about 1 eV for each unit.", "definitions": "A level is the Fermi level at which two relaxed charges are equal in energy, whatever barrier lies between them. A vertical level keeps the atoms of its first charge, and has no attraction between electron and hole. Each method's edges are its own highest filled and lowest empty levels of the same cell with nothing added. They can be tail states, and they and the film's own traps can lie on the miscoordinated atoms that a fast quench leaves. U is the level at which a charge gains an electron less that at which it loses one. It is given only at sites where every carrier is on or beside the defect, so its mean needn't be the difference of the mean levels. A carrier counts as spread if under about half of it lies in a sphere of 15 atoms' volume. So small a cell can't hold a shallow, hydrogen-like state. A state with no unpaired electron is spin-restricted. Each method has its own state of each charge, which is the lowest that it found, except that one with a spread carrier has to be 0.7 eV lower to count, and one with a carrier trapped elsewhere 0.5 eV. Charges that weren't tried can be lower, as the film itself can trap further carriers. A bond is any contact within 0.45 Å of the covalent radii's sum that no third atom bridges at over 80°. Formation energies have the Fermi level at the method's own valence edge, and exchange atoms with F₂ molecules and O₂ molecules. They leave out what the glass itself gained, where undoing the defect shows a gain. An atom's spin or share is that in its Voronoi cell.", "charges_tried": ["+1", "0", "−1"], "site": "3 of 6", "place_angstrom": [11.72, 9.63, -0.66], "bonds_of_the_O_that_was_there_in_r2scan": "Sc at 2.00, Sc at 2.08, Sc at 2.10, Sc at 2.23 Å", "the_host_cells_atoms_by_number_of_bonds_in_r2scan": {"O": {"3": 7, "4": 50, "5": 6}, "Sc": {"5": 7, "6": 29, "7": 6}}, "structure_before_relaxing_made_from_the_r2scan_host": {"lattice_angstrom": [[10.972, 0.239, -0.041], [0.236, 10.695, 0.01], [-0.048, 0.009, 10.808]], "positions_angstrom": {"O1": [4.18, 3.76, 8.28], "O2": [5.96, 6.38, 5.42], "O3": [0.23, 6.99, 4.33], "O4": [0.62, 2.57, 6.99], "O5": [9.85, 4.39, 8.11], "O6": [0.27, 7.98, 7.55], "O7": [0.22, 4.17, 4.36], "O8": [7.71, 6.17, 3.17], "O9": [1.71, 3.65, 9.35], "O10": [9.76, 1.34, 1.84], "O11": [8.09, -0.69, 7.94], "O12": [7.61, 0.47, 4.57], "O13": [7.88, 9.4, 2.67], "O14": [1.5, 1.31, 2.19], "O15": [1.94, 10.64, 6.9], "O16": [4.22, 0.92, 4.02], "O17": [9.3, 4.05, 2.15], "O18": [-0.25, 9.26, 2.39], "O19": [7.07, 4.14, 0.46], "O20": [6.58, 1.28, 6.84], "O21": [6.93, 5.18, 7.94], "O22": [2.82, 6.62, 3.83], "O23": [0.93, 1.33, 10.35], "O24": [1.37, 5.54, 7.01], "O25": [4.03, 7.01, 0.28], "O26": [4.0, 6.42, 8.24], "O27": [6.54, 8.11, 7.61], "O28": [1.69, 6.77, 1.56], "O29": [8.19, 8.28, 5.46], "O30": [10.54, 9.99, 5.22], "O31": [5.22, 7.27, 2.76], "O32": [5.82, 3.65, 5.78], "O33": [2.28, 9.43, 1.46], "O34": [6.67, 1.41, 1.3], "O35": [9.64, 6.09, 6.08], "O36": [5.17, 10.01, 1.73], "O37": [3.79, 4.3, 0.58], "O38": [10.69, 11.37, 8.3], "O39": [10.3, 1.82, 4.45], "O40": [3.21, 4.38, 5.56], "O41": [4.7, 4.45, 3.07], "O42": [3.5, 8.24, 6.4], "O43": [3.96, 1.74, 12.04], "O44": [5.71, 9.26, 9.97], "O45": [1.3, 6.37, 9.72], "O46": [8.92, 2.56, 9.82], "O47": [8.96, 7.36, 8.43], "O48": [3.56, 0.89, 9.41], "O49": [3.49, 1.9, 6.35], "O50": [9.5, 5.49, 10.38], "O51": [1.06, 3.85, 1.47], "O52": [8.34, 4.19, 4.85], "O53": [7.43, 7.45, 0.47], "O54": [6.28, 1.52, 9.4], "O55": [2.64, -1.31, 4.02], "O56": [9.92, 6.72, 1.88], "O57": [9.0, 9.52, 10.46], "O58": [2.86, 8.79, 9.02], "O59": [5.72, 9.3, 4.69], "O60": [5.0, 10.31, 7.2], "O61": [8.97, 2.26, 6.78], "O62": [6.28, 2.6, 3.51], "Sc63": [11.25, 5.75, 11.49], "Sc64": [3.24, 5.11, 9.64], "Sc65": [3.38, 10.79, 2.51], "Sc66": [5.12, 5.11, 7.04], "Sc67": [10.87, 2.71, 8.92], "Sc68": [2.15, 8.03, 10.79], "Sc69": [1.43, 8.18, 3.07], "Sc70": [5.54, 8.17, 0.94], "Sc71": [7.47, 2.34, 5.36], "Sc72": [6.38, 11.13, 3.12], "Sc73": [3.35, -0.17, 5.74], "Sc74": [2.03, 10.66, 8.92], "Sc75": [9.13, 8.59, 1.39], "Sc76": [4.24, 7.82, 4.6], "Sc77": [8.17, 4.42, 9.31], "Sc78": [-0.04, 2.64, 2.84], "Sc79": [10.2, 9.48, 8.8], "Sc80": [10.64, 6.22, 8.31], "Sc81": [-0.76, 7.9, 5.8], "Sc82": [5.21, 0.51, -0.06], "Sc83": [6.48, 4.84, 4.14], "Sc84": [7.56, 8.52, 9.39], "Sc85": [4.33, 2.88, 4.68], "Sc86": [2.22, 7.37, 7.64], "Sc87": [1.61, 5.48, 4.97], "Sc88": [9.98, 3.91, 6.11], "Sc89": [9.64, 5.66, 3.78], "Sc90": [8.02, 1.26, 8.33], "Sc91": [7.74, 6.69, 6.81], "Sc92": [9.41, 0.14, 3.63], "Sc93": [11.11, 11.64, 6.27], "Sc94": [8.35, 2.48, 0.98], "Sc95": [6.69, -0.76, 6.32], "Sc96": [8.23, 5.66, 1.2], "Sc97": [5.38, 3.2, 1.54], "Sc98": [2.4, 3.46, 7.21], "Sc99": [3.68, 5.93, 2.04], "Sc100": [4.72, 8.59, 8.21], "Sc101": [2.25, 2.61, 11.27], "Sc102": [7.01, 8.0, 3.85], "Sc103": [4.85, 1.64, 7.94], "Sc104": [0.61, 10.67, 1.03], "F105": [11.72, 9.63, -0.66]}}, "gap_in_hse06_ev": 5.31, "gap_in_r2scan_ev": 3.99, "levels": [{"charges": "+1/0", "above_valence_edge_in_hse06_ev": 4.64, "below_conduction_edge_in_hse06_ev": 0.67, "above_valence_edge_in_r2scan_ev": 3.71, "notes_on_hse06": ["Here a carrier lies mainly on the film's atoms beyond the defect's first neighbours at charge 0, in a trap that the film has anyway or that the defect made."]}, {"charges": "0/−1", "above_valence_edge_in_hse06_ev": 4.78, "below_conduction_edge_in_hse06_ev": 0.53, "above_valence_edge_in_r2scan_ev": 3.84, "notes_on_hse06": ["Here a carrier lies mainly on the film's atoms beyond the defect's first neighbours at charge 0 and −1, in a trap that the film has anyway or that the defect made."]}], "states_in_hse06": [{"charge": "+1", "unpaired_electrons": 0, "lowest_of_the_charges_tried_at_fermi_levels": "below 4.64 eV", "formation_energy_in_hse06_ev": -3.9, "formation_energy_in_r2scan_ev": -3.07, "correction_included_in_hse06_ev": 0.09, "bonds_of_the_added_F": "Sc at 2.09, Sc at 2.19, Sc at 2.23, Sc at 2.44 Å", "unpaired_electrons_tried_in_either_method": [0], "starts": {"HSE06": 1, "r²SCAN": 9}, "largest_force_ev_per_angstrom": 0.004, "relaxed_positions_of_atoms_that_moved_over_0.15_angstrom": {"O40": [3.03, 4.2, 5.36]}}, {"charge": "0", "unpaired_electrons": 1, "carriers": "some trapped elsewhere in the film", "lowest_of_the_charges_tried_at_fermi_levels": "above 4.64 eV and below 4.78 eV", "formation_energy_in_hse06_ev": 0.73, "formation_energy_in_r2scan_ev": 0.65, "bonds_of_the_added_F": "Sc at 2.09, Sc at 2.17, Sc at 2.23, Sc at 2.49 Å", "atoms_with_most_spin": [{"atom": "Sc86", "spin": 0.33, "from_the_added_atom_angstrom": 3.7, "bonds": "O at 2.04, O at 2.05, O at 2.10, O at 2.15, O at 2.21, O at 2.69 Å"}, {"atom": "Sc87", "spin": 0.28, "from_the_added_atom_angstrom": 6.5, "bonds": "O at 2.02, O at 2.02, O at 2.09, O at 2.11, O at 2.18 Å"}], "other_minima": [{"uncorrected_energy_over_this_in_hse06_ev": 0.26, "unpaired_electrons": 1}], "unpaired_electrons_tried_in_either_method": [1], "starts": {"HSE06": 4, "r²SCAN": 10}, "largest_force_ev_per_angstrom": 0.023, "relaxed_positions_of_atoms_that_moved_over_0.15_angstrom": {"O24": [1.36, 5.4, 7.1], "O42": [3.64, 8.37, 6.42], "Sc86": [2.23, 7.34, 7.46]}}, {"charge": "−1", "unpaired_electrons": 2, "carriers": "some trapped elsewhere in the film", "lowest_of_the_charges_tried_at_fermi_levels": "above 4.78 eV", "formation_energy_in_hse06_ev": 5.51, "formation_energy_in_r2scan_ev": 4.48, "correction_included_in_hse06_ev": 0.12, "bonds_of_the_added_F": "Sc at 2.10, Sc at 2.18, Sc at 2.21, Sc at 2.50 Å", "atoms_with_most_spin": [{"atom": "Sc86", "spin": 0.34, "from_the_added_atom_angstrom": 3.7, "bonds": "O at 2.04, O at 2.06, O at 2.09, O at 2.15, O at 2.22, O at 2.66 Å"}, {"atom": "Sc87", "spin": 0.29, "from_the_added_atom_angstrom": 6.5, "bonds": "O at 2.02, O at 2.04, O at 2.10, O at 2.11, O at 2.19 Å"}, {"atom": "Sc83", "spin": 0.28, "from_the_added_atom_angstrom": 8.4, "bonds": "O at 2.08, O at 2.14, O at 2.15, O at 2.17, O at 2.22, O at 2.33 Å"}, {"atom": "Sc97", "spin": 0.19, "from_the_added_atom_angstrom": 7.2, "bonds": "O at 2.11, O at 2.11, O at 2.18, O at 2.24, O at 2.26, O at 2.26 Å"}], "other_minima": [{"uncorrected_energy_over_this_in_hse06_ev": 0.14, "unpaired_electrons": 0}], "unpaired_electrons_tried_in_either_method": [0, 2], "starts": {"HSE06": 2, "r²SCAN": 18}, "largest_force_ev_per_angstrom": 0.023, "relaxed_positions_of_atoms_that_moved_over_0.15_angstrom": {"O19": [7.13, 4.07, 0.29], "O24": [1.31, 5.41, 7.12], "O41": [4.54, 4.38, 3.12], "O42": [3.62, 8.37, 6.44], "Sc86": [2.21, 7.33, 7.49]}}]}